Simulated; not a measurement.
{"material": "amorphous Ge₁₉As₁₇Se₆₄", "nominal_atomic_percent": {"As": 17.0, "Ge": 19.0, "Se": 64.0}, "how_its_cells_were_made": "A learned potential (a NEP) cooled 6 melts of about 100 atoms (starting temperature 1200 K) at 0.7 K/ps, under 0.3 GPa, and another, PET-MAD, annealed them. VASP, in r²SCAN+rVV10 without spin, then relaxed each glass's atoms and volume at 0 K. The melts were cooled under a load, which was chosen to bring six trial glasses near their measured densities. So fast a quench leaves more disorder than a real glass has, and the composition may really crystallise or unmix.", "cell": "Number 5 of 6. One cell's values scatter about the glass's.", "atoms_in_the_cell": {"As": 16, "Ge": 19, "Se": 63}, "structure": {"method": "A learned potential's quench, last relaxed in r²SCAN+rVV10 by our DFT code.", "cubic_cell_side_angstrom": 14.441, "positions_angstrom": {"As": [[9.51, 14.03, 7.41], [9.2, 6.87, 11.89], [7.09, 6.52, 5.55], [3.88, 2.48, 9.99], [1.73, 9.7, 0.17], [9.46, 8.4, 3.36], [5.01, 5.12, 13.33], [3.71, 9.21, 3.49], [2.17, 6.53, 4.63], [8.93, 13.73, 1.3], [13.29, 4.74, 3.06], [10.23, 3.34, 2.01], [10.4, 3.51, 12.23], [12.48, 5.47, 10.11], [9.32, 2.63, 5.57], [8.51, 2.51, 0.37]], "Ge": [[11.96, 2.46, 7.59], [3.49, 1.8, 13.37], [13.59, 13.52, 8.02], [2.96, 2.73, 6.56], [6.99, 8.05, 0.6], [1.26, 9.06, 11.19], [12.16, 11.75, 0.44], [7.0, 11.71, 7.75], [3.38, 8.19, 13.79], [14.43, 12.47, 5.27], [1.16, 4.43, 3.93], [0.82, 3.44, 0.58], [0.5, 0.19, 13.85], [14.41, 12.63, 11.27], [8.54, 11.05, 13.55], [4.96, 9.91, 6.54], [12.07, 10.85, 3.34], [8.6, 9.55, 10.23], [6.01, 3.8, 7.66]], "Se": [[3.21, 1.02, 8.19], [7.76, 11.46, 11.37], [12.07, 4.8, 7.82], [1.19, 12.51, 7.31], [13.53, 1.73, 0.52], [9.33, 7.37, 5.52], [4.37, 2.24, 4.7], [0.19, 6.95, 5.81], [4.2, 0.61, 11.48], [7.16, 5.75, 14.34], [7.22, 7.7, 10.8], [0.0, 8.83, 13.17], [7.85, 5.26, 7.48], [3.81, 11.45, 2.42], [13.93, 1.41, 8.43], [2.67, 0.07, 0.36], [0.4, 0.51, 11.5], [7.35, 13.91, 8.49], [14.32, 5.57, 0.99], [10.34, 5.61, 1.18], [12.22, 13.08, 2.39], [12.91, 6.83, 4.14], [0.76, 3.07, 5.86], [1.89, 11.37, 10.77], [3.86, 4.77, 7.44], [10.67, 12.09, 13.12], [3.28, 13.06, 4.01], [12.32, 13.34, 6.05], [0.27, 8.05, 9.26], [12.36, 9.59, 1.32], [5.93, 7.87, 7.21], [14.3, 12.25, 13.75], [9.11, 8.88, 14.28], [11.73, 2.55, 5.21], [11.59, 5.04, 13.7], [9.71, 0.63, 13.87], [5.3, 9.53, 14.33], [6.42, 11.46, 5.44], [9.97, 1.63, 8.64], [8.59, 3.87, 3.65], [6.21, 1.96, 6.12], [1.8, 3.4, 12.83], [7.08, 8.51, 2.97], [3.59, 6.13, 0.53], [3.34, 7.94, 11.41], [9.24, 4.81, 10.59], [12.61, 3.35, 11.23], [8.88, 10.27, 8.01], [1.81, 8.03, 2.55], [4.97, 10.93, 8.71], [9.86, 10.68, 4.13], [5.24, 2.97, 0.02], [13.91, 10.23, 4.69], [0.44, 5.83, 10.05], [2.79, 9.81, 5.62], [7.43, 1.05, 1.97], [2.34, 3.07, 2.36], [1.08, 13.75, 3.56], [7.13, 12.37, 0.43], [10.66, 8.55, 10.77], [8.97, 0.24, 5.11], [12.56, 12.29, 9.83], [6.25, 2.85, 9.81]]}}, "density": {"method": "The volume that VASP's r²SCAN+rVV10 gave after the learned potential's quench.", "known_error": "It was about 4% under the measured density in 32 chalcogenide glasses and films.", "g_per_cm3": 4.17}, "thermal_conductivity": {"method": "Calculated by the harmonic theory of Allen and Feldman, in r²SCAN+rVV10 without spin, by our plane-wave PAW DFT code. That relaxed the cell's atoms again at its volume, to 0.003 eV/Å, and found its force constants by perturbation theory, at 300 eV and Γ. They were interpolated to 4×4×4 wavevectors. The long-ranged forces of the Born charges are left out in this cell, where the filled and empty levels at that k-point, which may be a defect's, lie within 0.5 eV, and the levels there are smeared by 0.05 eV. A mode's diffusivity sums its couplings to the others by the heat flux, and we gave that sum's delta function a Gaussian's standard deviation of 0.4 meV, which is four spacings of the lower half of the modes. The modes have Bose–Einstein statistics, and the structure is frozen at every temperature. Anharmonicity, the long free paths of sound waves, any electrons' heat and a film's interfaces are left out.", "known_error": "It usually reads low, and it failed its check on changes. For about 35 chalcogenide glasses and films at room temperature, it gave a median of about 0.75 of the measured value, and 0.6 to 1.15 for eight in ten. Most bulk selenides read about 0.7, as did Ge₂Sb₂Te₅, the best-measured film, while one laboratory's films and two Te-rich glasses mostly read high. It followed the changes among bulk Ge–Ga–Se glasses, but among like tellurides it did worse than assuming none. Other temperatures are unchecked, and many such glasses soften or crystallise below 600 K.", "at_300_k_w_per_m_k": 0.144, "along_x_y_and_z_at_300_k_w_per_m_k": [0.119, 0.157, 0.155], "by_temperature_w_per_m_k": {"100 K": 0.128, "150 K": 0.137, "200 K": 0.141, "250 K": 0.143, "300 K": 0.144, "400 K": 0.145, "500 K": 0.146, "600 K": 0.146}}, "run_times": ["r²SCAN+rVV10 relaxation, perturbation theory and Allen–Feldman sums in our DFT code (98 atoms): 725 s on 16 vCPUs (AMD EPYC)."]}